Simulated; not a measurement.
{"material": "amorphous In₂O₃", "defect": "Ca in place of In", "method": "These results are calculated by density functional theory, in the hybrid HSE06 unless a key names another functional. The film is modelled by 6 periodic cells, with no surface, which were chosen from 8 for a low energy and a wide gap. First the learned potential PET-MAD-S 1.6 quenched them from the melt at about 60 K/ps, with springs to keep hot anions from pairing. r²SCAN then aged each by keeping whichever of over 100 local disturbances lowered it, and r²SCAN+rVV10 relaxed it to zero stress. Plain r²SCAN then relaxed its atoms once more. Each site is a random In atom of a cell. The film only relaxes about the defect, and isn't melted or annealed with it, so an impurity that was there during growth may be bonded otherwise. Our plane-wave PAW DFT code relaxed each charge at fixed volume and spin, first in r²SCAN (500 eV) from distorted starts and from the neighbouring charges' structures, and then in HSE06 (450 eV) from the best of those, at the k-point (¼, ¼, ¼), with Γ too for the band edges. Spin–orbit coupling and zero-point motion are left out. Charged cells have Kumagai and Oba's correction, and vertical levels that of Gake et al., both in our own code, with the film's dielectric constants from perturbation theory in r²SCAN, at Γ in one to three of its cells.", "known_error": "In our tests, mostly on vacancies, H and main-group guests in oxides and nitrides, a site's thermodynamic level in HSE06 moved by 0.05 eV in VASP at the same structures (root mean square), by 0.2 in a cell four times as large, and by 0.2 with 60% more starts, which moved a mean of six sites by 0.1. Most hardly moved, and a few by 1 eV or more. Those starts moved HSE06's vertical levels by 0.4 eV, and formation energies in both HSE06 and r²SCAN by 0.2, apart from two sites in Si₃N₄. Where we compared them, HSE06's gaps of such cells lay from about 1.5 eV under measured ones (SiO₂ and AlN) to about 1 over (Nb₂O₅), so whether a level near an edge is in a real film's gap isn't settled.", "check_against_measurements": "In HSE06, eleven vertical levels in amorphous oxides were 0.9 eV from measured absorption, photoemission and detrapping energies (root mean square), which misses our bar of 0.6, though an absorption also has the attraction that these leave out. The error in a change was 1.2 eV, against 2.1 for predicting none. HSE06's thermodynamic levels in two silicate glasses failed against redox potentials in melts: under 80% of pairs were in order, and changes were worse than predicting none. A melt compensates each charge and these cells don't, and the errors follow the defect's charge, by about 1 eV for each unit.", "definitions": "A level is the Fermi level at which two relaxed charges are equal in energy, whatever barrier lies between them. A vertical level keeps the atoms of its first charge, and has no attraction between electron and hole. Each method's edges are its own highest filled and lowest empty levels of the same cell with nothing added. They can be tail states, and they and the film's own traps can lie on the miscoordinated atoms that a fast quench leaves. U is the level at which a charge gains an electron less that at which it loses one. It is given only at sites where every carrier is on or beside the defect, and the spin on the Ca changes in both steps with no bond between anions made or broken, so its mean needn't be the difference of the mean levels. A carrier counts as spread if under about half of it lies in a sphere of 15 atoms' volume. So small a cell can't hold a shallow, hydrogen-like state. A state with no unpaired electron is spin-restricted. Each method has its own state of each charge, which is the lowest that it found, except that one with a spread carrier has to be 0.7 eV lower to count, and one with a carrier trapped elsewhere 0.5 eV. Charges that weren't tried can be lower, as the film itself can trap further carriers. A bond is any contact within 0.45 Å of the covalent radii's sum that no third atom bridges at over 80°. Formation energies have the Fermi level at the method's own valence edge, and exchange atoms with fcc Ca and tetragonal In. They leave out what the glass itself gained, where undoing the defect shows a gain. If the Ca held all the change, its formal valence would be the charge plus 3. An atom's spin or share is that in its Voronoi cell.", "charges_tried": ["0", "−1"], "site": "1 of 6", "place_angstrom": [5.04, 6.34, 0.45], "bonds_of_the_In_that_was_there_in_r2scan": "O at 2.12, O at 2.15, O at 2.22, O at 2.22, O at 2.25, O at 2.27 Å", "the_host_cells_atoms_by_number_of_bonds_in_r2scan": {"In": {"5": 13, "6": 28, "7": 1}, "O": {"3": 12, "4": 51}}, "structure_before_relaxing_made_from_the_r2scan_host": {"lattice_angstrom": [[11.032, 0.12, -0.12], [0.121, 11.403, -0.137], [-0.122, -0.139, 10.785]], "positions_angstrom": {"In1": [1.84, 6.7, 9.29], "In2": [9.65, 4.87, 6.31], "In3": [7.88, 2.33, 7.94], "In4": [6.54, 10.0, 7.52], "In5": [6.27, 4.1, 5.9], "In6": [9.14, 10.82, 5.7], "In7": [10.49, 5.0, 2.98], "In8": [1.48, 9.78, 8.03], "In9": [4.71, 3.44, 9.56], "In10": [9.07, 2.32, 4.21], "In11": [7.63, 8.54, 10.56], "In12": [1.3, 7.07, 5.53], "In13": [3.9, 9.38, 10.35], "In14": [7.4, 5.58, 8.67], "In15": [5.98, 8.79, 2.44], "In16": [9.4, 11.39, 9.0], "In17": [10.43, 6.89, 0.0], "In18": [6.09, 0.4, -0.04], "In19": [8.51, 10.86, 2.52], "In20": [4.2, 5.75, 4.13], "In21": [5.63, 0.68, 4.68], "In22": [3.38, 11.33, 2.55], "In23": [8.11, 2.72, 0.98], "In24": [0.84, 10.87, 4.02], "In25": [10.73, 3.53, 9.24], "In26": [0.56, 1.65, 6.93], "In27": [2.47, 4.25, 6.71], "In28": [9.64, 7.98, 3.02], "In29": [0.61, 9.61, 0.47], "In30": [5.18, 3.11, 2.17], "In31": [4.46, 6.92, 7.6], "In32": [0.08, 1.75, 1.26], "In33": [7.37, 5.61, 2.56], "In34": [3.83, 9.44, 5.34], "In35": [2.07, 2.82, 3.87], "In36": [2.38, 7.63, 2.38], "In37": [2.73, 0.99, 10.05], "In38": [7.23, 7.51, 5.22], "In39": [3.84, 1.33, 7.13], "In40": [9.63, 8.28, 7.76], "In41": [2.28, 4.39, 0.65], "O42": [11.32, 8.32, 9.04], "O43": [1.25, 2.34, 10.48], "O44": [8.19, 3.18, 5.94], "O45": [7.68, 1.35, 9.94], "O46": [2.03, 0.44, 7.96], "O47": [2.35, 4.81, 4.66], "O48": [10.49, 6.82, 6.45], "O49": [4.59, 5.3, 6.25], "O50": [3.22, 8.25, 8.75], "O51": [1.77, 9.74, 2.3], "O52": [2.76, 11.08, 4.61], "O53": [3.21, 3.07, 8.21], "O54": [5.43, 2.2, 6.05], "O55": [7.74, 0.29, 7.35], "O56": [4.25, 8.27, 1.21], "O57": [9.4, 1.28, 2.34], "O58": [3.17, 7.62, 4.33], "O59": [4.07, -0.02, 0.77], "O60": [2.27, 2.23, 5.83], "O61": [5.77, 9.8, 9.49], "O62": [5.76, 6.7, 9.25], "O63": [0.51, 6.91, 3.53], "O64": [2.31, 6.27, 7.27], "O65": [6.32, 3.76, 8.32], "O66": [4.71, 1.2, 9.24], "O67": [3.56, 5.47, -0.8], "O68": [9.75, 8.83, 0.98], "O69": [7.11, 10.25, 1.09], "O70": [8.75, 7.01, 9.4], "O71": [9.45, 6.16, 1.63], "O72": [8.15, 9.0, 6.35], "O73": [1.39, 7.55, 0.58], "O74": [6.29, 4.51, 0.84], "O75": [9.89, 3.36, 0.29], "O76": [3.86, 2.96, 0.55], "O77": [7.71, 0.51, 4.41], "O78": [5.44, 8.33, 6.4], "O79": [8.49, 3.82, 2.78], "O80": [10.48, 10.32, 7.35], "O81": [6.51, 1.6, 1.68], "O82": [0.45, 3.77, 7.38], "O83": [7.8, 9.0, 3.48], "O84": [1.85, 9.01, 6.16], "O85": [5.81, 4.33, 3.77], "O86": [10.61, 3.81, 4.65], "O87": [10.48, 0.92, 5.24], "O88": [7.49, 5.86, 6.55], "O89": [0.61, 5.17, 10.15], "O90": [10.02, 1.73, 8.23], "O91": [4.06, 1.83, 3.42], "O92": [5.01, 10.98, 6.34], "O93": [8.71, 6.36, 4.12], "O94": [8.34, 9.6, 8.96], "O95": [6.86, 7.3, 1.11], "O96": [2.03, 10.34, 10.03], "O97": [5.9, 6.99, 3.65], "O98": [10.11, 9.96, 3.85], "O99": [1.35, 1.07, 2.79], "O100": [1.04, 3.75, 2.24], "O101": [5.05, 10.3, 3.54], "O102": [3.52, 5.69, 2.01], "O103": [8.98, 4.29, 8.34], "O104": [10.66, 11.5, -0.05], "Ca105": [5.04, 6.34, 0.45]}}, "gap_in_hse06_ev": 2.2, "gap_in_r2scan_ev": 1.18, "levels": [{"charges": "0/−1", "above_valence_edge_in_hse06_ev": 0.59, "below_conduction_edge_in_hse06_ev": 1.61, "above_valence_edge_in_r2scan_ev": -0.09, "notes_on_hse06": ["Here the spin changes on the atoms beside the Ca, and hardly on the Ca itself."]}], "vertical_levels": [{"from_charge": "0", "to_charge": "−1", "above_valence_edge_in_hse06_ev": 2.32, "below_conduction_edge_in_hse06_ev": -0.12, "notes_on_hse06": ["Here it lies within the conduction band."]}], "states_in_hse06": [{"charge": "0", "unpaired_electrons": 1, "carriers": "on or beside the defect", "lowest_of_the_charges_tried_at_fermi_levels": "below 0.59 eV", "formation_energy_in_r2scan_ev": -0.89, "bonds_of_the_added_Ca": "O at 2.26, O at 2.28, O at 2.34, O at 2.35, O at 2.37, O at 2.40 Å", "atoms_with_most_spin": [{"atom": "O67", "spin": 0.51, "from_the_added_atom_angstrom": 2.3, "bonds": "In at 2.25, Ca at 2.28, In at 2.29, In at 2.44 Å"}, {"atom": "O62", "spin": 0.48, "from_the_added_atom_angstrom": 2.3, "bonds": "In at 2.09, In at 2.13, Ca at 2.35 Å"}], "other_minima": [{"uncorrected_energy_over_this_in_hse06_ev": -0.38, "unpaired_electrons": 1, "carriers": "some trapped elsewhere in the film"}, {"uncorrected_energy_over_this_in_hse06_ev": -0.32, "unpaired_electrons": 1, "carriers": "some trapped elsewhere in the film"}], "unpaired_electrons_tried_in_either_method": [1], "starts": {"HSE06": 3, "r²SCAN": 10}, "largest_force_ev_per_angstrom": 0.028, "relaxed_positions_of_atoms_that_moved_over_0.15_angstrom": {"In11": [7.8, 8.56, 10.67], "In35": [2.18, 2.71, 3.85], "In41": [2.2, 4.35, 0.83], "O47": [2.44, 4.67, 4.6], "O67": [3.92, 5.67, -1.29], "O74": [6.57, 4.44, 0.93], "O76": [3.98, 3.33, 0.54], "O89": [0.78, 5.13, 10.17], "O100": [0.97, 3.65, 2.34], "O102": [3.33, 5.73, 2.02]}}, {"charge": "−1", "unpaired_electrons": 0, "lowest_of_the_charges_tried_at_fermi_levels": "above 0.59 eV", "formation_energy_in_r2scan_ev": -0.98, "correction_included_in_hse06_ev": 0.15, "bonds_of_the_added_Ca": "O at 2.26, O at 2.27, O at 2.32, O at 2.37, O at 2.39, O at 2.44 Å", "unpaired_electrons_tried_in_either_method": [0], "starts": {"HSE06": 2, "r²SCAN": 8}, "largest_force_ev_per_angstrom": 0.013, "relaxed_positions_of_atoms_that_moved_over_0.15_angstrom": {"O74": [6.51, 4.43, 0.91]}}]}